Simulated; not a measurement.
{"formula": "Ca2AuGa5", "space_group": "Cmcm", "property": "relaxed structure and formation energy", "method": {"name": "r²SCAN", "program": "dft", "known_error": "On alloys and other crystals with few anions or none in our tests, it missed measured formation enthalpies by 0.05 eV per atom and volumes by 1.5% on average. Its competing phases and elements may have used any of our builds. Put on one zero, their energies agreed within 0.13 meV per atom in nine of ten, but about one magnetic run in fifty ended in another state."}, "notes": ["A learned potential took the relaxation's first steps, and DFT finished it. No distortion of lower symmetry was looked for, except any that an order of spins or orbitals brings, so the crystal may be unstable against one.", "The values with spin–orbit coupling rest on a further run, with no atom moved. All the others leave it out.", "The hull is built from a list of measured and predicted phases of these elements, in the same method. Most of those were relaxed by a learned potential and then loosely by DFT, which in a few left the potential's cell as it was.", "In our tests the cohesive energies of 22 transition metals missed by 0.4 eV per atom on average, and a compound carries its elements' errors in proportion.", "The states at the Fermi level are averaged over about 0.1 eV.", "A label such as Ca1 counts that element's sites, in the structure's order.", "The formation energy is relative to fcc Ca, fcc Au and α-Ga.", "Our list of phases has no other structure of this formula, so none was compared."], "structure": {"cell": {"a": 4.256, "b": 16.736, "c": 9.138}, "sites": [["Ca", "4a", 0, 0, 0], ["Ca", "4c", 0, 0.1956, 0.25], ["Au", "4c", 0, 0.5538, 0.25], ["Ga", "4c", 0, 0.4033, 0.25], ["Ga", "8f", 0, 0.1921, 0.6069], ["Ga", "8f", 0, 0.3525, 0.5253]], "relaxed_in": "r²SCAN", "before_relaxation": {"source": "a calculated one from the Alexandria database", "space_group": "Cmcm", "cell": {"a": 4.268, "b": 16.914, "c": 9.333}, "sites": [["Ca", "4a", 0, 0, 0], ["Ca", "4c", 0, 0.1948, 0.25], ["Au", "4c", 0, 0.5518, 0.25], ["Ga", "4c", 0, 0.4005, 0.25], ["Ga", "8f", 0, 0.194, 0.6061], ["Ga", "8f", 0, 0.3537, 0.5273]]}}, "values": {"formation_energy_eV_per_atom": -0.547, "energy_above_hull_meV_per_atom": 29, "cohesive_energy_eV_per_atom": 3.27, "band_gap_eV": 0.0, "states_at_fermi_level_per_eV_per_atom": 0.32, "unenhanced_sommerfeld_coefficient_mJ_per_K2_per_mol_of_atoms": 0.76, "density_g_per_cm3": 6.39, "volume_Å3_per_atom": 20.34, "magnetic_order": "none", "formation_energy_with_spin_orbit_eV_per_atom": -0.553, "band_gap_with_spin_orbit_eV": 0.0, "states_at_fermi_level_with_spin_orbit_per_eV_per_atom": 0.33, "dimensions_of_bonding": 3, "is_polar": false, "nearest_neighbours_Å": {"Au–Ga": 2.52, "Ga–Ga": 2.56, "Ca–Ga": 3.06, "Ca–Au": 3.19}, "neighbours": {"Ca1": "4 Au at 3.25 Å and 10 Ga (4 at 3.27, 2 at 3.36 and 4 at 3.52 Å)", "Ca2": "11 Ga at 3.06 to 3.48 Å and 2 Au at 3.19 Å", "Au": "3 Ga (1 at 2.52 and 2 at 2.58 Å) and 6 Ca (2 at 3.19 and 4 at 3.25 Å)", "Ga1": "1 Au at 2.52 Å, 6 Ga (2 at 2.66 and 4 at 2.96 Å) and 5 Ca (1 at 3.48 and 4 at 3.52 Å) [distorted cuboctahedron]", "Ga2": "6 Ga at 2.56 to 2.96 Å and 4 Ca (2 at 3.13, 1 at 3.26 and 1 at 3.36 Å)", "Ga3": "4 Ga (2 at 2.56, 1 at 2.66 and 1 at 2.79 Å), 1 Au at 2.58 Å and 4 Ca (2 at 3.06 and 2 at 3.27 Å)"}, "shortest_distances_of_other_pairs_Å": {"Ca–Ca": 3.99}, "lowest_mixture_of_other_formulas": [{"formula": "CaAuGa3", "space_group": "Cmcm", "share_of_atoms": 0.625, "formation_energy_eV_per_atom": -0.56, "structure_is_by_analogy": true}, {"formula": "CaGa2", "space_group": "P6_3/mmc", "share_of_atoms": 0.375, "formation_energy_eV_per_atom": -0.601, "structure_is_from": "the Materials Project"}], "energy_above_that_mixture_meV_per_atom": 29}, "notes_on_the_results": {"notes": ["The relaxed crystal is itself among the listed phases, one from Alexandria.", "No moments survive from a start with parallel spins."]}, "run_times": {"relaxation_and_ground_state": ["The learned potential PET-MAD, first guess at the structure, which DFT may not use (16 atoms): 13 s on 4 vCPUs (Intel Xeon).", "r²SCAN single point, 2 runs (16 atoms): 14 s (48 k-points, spin-polarised) and 26 s (120 k-points, light settings) on 4 vCPUs.", "r²SCAN single point, 2 runs (16 atoms): 7 s (120 k-points, spin-polarised, light settings) and 13 s (270 k-points) on 16 vCPUs (AMD EPYC).", "r²SCAN relaxation (16 atoms, 108 k-points, 5 steps): 19 s on 16 vCPUs (AMD EPYC).", "r²SCAN single point with band energies (16 atoms, 160 k-points, bands at 133 k-points): 22 s on 16 vCPUs (AMD EPYC).", "r²SCAN single point with density of states (16 atoms, 80 k-points, 640-point k-mesh for the density of states): 17 s on 16 vCPUs (AMD EPYC).", "r²SCAN+SOC single point with density of states (16 atoms, 80 k-points, 640-point k-mesh for the density of states): 69 s on 16 vCPUs (AMD EPYC).", "Together these used 43 vCPU-minutes."]}}